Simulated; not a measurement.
{"material": "amorphous SiO₂/largely crystalline HfO₂ with an oxide layer of 75% Al and 25% Ca", "family": "dipole layers between amorphous silica and largely crystalline hafnia", "design": {"dopant": "Ca", "codopant": "Al", "share": 75}, "added_cations_1e14_per_cm2": {"Al": 5.44, "Ca": 1.81}, "method": "Learned potentials made this structure. NEP89 quenched the two films, and PET-MAD relaxed them, and then, with every mass set to 25 u, melted the middle of the stack at 5000 K, held it at 3200 K for 4.5 ps, cooled it to 1400 K in 9 ps and then to 100 K, and relaxed it. r²SCAN at 500 eV (PAW, Γ point, dipole correction) then relaxed it for up to 12 steps, towards 0.12 eV/Å. Atoms tagged 0 stayed where the potentials put them, and those tagged 2 moved as one body. The undoped stacks' and crystalline oxides' values were calculated beforehand in the DFT code, with the same PAW files. A threshold shift is the vacuum step of a blank, which is the same stack with a layer of HfO₂, less this stack's.", "check_against_measurements": "This method missed its check: for six elements, differences between mean shifts were 0.32 V off, where 0.25 was allowed and predicting no change gives 0.44. That supports a large change's direction, and not its size. The other quantities are unchecked. Measured with Al alone, in other stacks: +40 mV for each 10¹⁴/cm² (Suarez-Segovia et al., IEEE Electron Device Letters), and +0.12 V for 0.56 nm of its oxide (Zheng et al., IEEE Transactions on Electron Devices, 2022). No measured shift was compared for Ca.", "limits": "There is no silicon channel, gate metal or fixed charge, and the layer was put at the interface by hand. The potentials have no explicit long-range electrostatics. PET-MAD's energies favour large dipoles more than r²SCAN's do, so it probably exaggerates differences between layers. The slab's free faces can set its gap. The melt's height is fixed by an assumed volume for each oxide, which the added thickness mostly repeats.", "note": "This is one small glass. Its step scatters from glass to glass by 0.6 to 1.2 V, depending on the layer, so only the mean of many is a prediction. A state's shares are as the DFT code divides it among the atoms, and another division would give other shares.", "zero_of_the_shifts": "The blank only adds HfO₂ to HfO₂, which should shift nothing, yet its vacuum step lies 0.26 ± 0.05 V from that of the stack with no layer, for an unknown cause. So the zero of these shifts is unsure by about that much, and those from the blank were mostly more negative than the measured ones. This layer's mean shift is negative from the blank and positive from the stack with no layer, so the calculation doesn't show which way it moves a threshold.", "threshold_shift_of_all_cells_V": {"mean": -0.211, "standard_error": 0.076, "cells": 126, "mean_from_the_stack_with_no_layer": 0.06}, "r2SCAN": {"vacuum_step_hafnia_less_silica_eV": -1.873, "slab_gap_eV": 4.196, "highest_filled_state_shares": {"Si": 0.03, "O": 0.95, "Hf": 0.0, "Al": 0.02, "Ca": 0.0}, "lowest_empty_state_shares": {"Si": 0.0, "O": 0.4, "Hf": 0.6, "Al": 0.0, "Ca": 0.0}, "threshold_shift_V": -0.269, "largest_force_left_eV_per_angstrom": 0.459, "dopants": {"Al": {"effective_coordination_number": 4.29, "oxygen_bond_angstrom": 1.798, "share_of_its_oxygens_on_Si": 0.42, "share_of_its_oxygens_on_Hf": 0.47}, "Ca": {"effective_coordination_number": 5.37, "oxygen_bond_angstrom": 2.397, "share_of_its_oxygens_on_Si": 0.42, "share_of_its_oxygens_on_Hf": 0.5}}, "Si_O_Si_bridges": 43, "oxygens_on_one_Si": 10, "O_O_bonds": 0}, "structure_from_the_learned_potentials": {"cell_angstrom": [10.5, 10.5, 29.0], "elements": "Si Si O O O Si O Si Si O O Si O O Si O O O O O O Si O O Si Si Si Si O O O Si O O O O Si O Si O O O O O Si O O O Si O O Si O Si O O Si O O O Si O Si O O O O O Si O Si O Hf O Hf O O O O O O O O O Hf Hf Hf Hf O O O O O O O Hf Hf Hf O O O O O Hf Hf O O O O Hf O Hf O O O Hf O Hf Hf O Hf O O Hf O O O O Hf Hf Hf O Hf O O O O O Hf O Hf O O O O O Al O O Al Al Al O Ca Al O O Al O O O Ca O", "tags": "1101001110111000010010110100001001100010000000110111110001011111001110111111111111212121212221121122212222212222121221221212122121211121211112221111111111111111111", "positions_angstrom": [[0.799, 5.36, 11.144], [5.627, 7.492, 9.774], [6.332, 1.3, 5.442], [5.392, 3.918, 13.544], [5.314, 8.679, 8.65], [4.929, 1.329, 6.296], [5.496, 2.201, 11.532], [8.571, 4.08, 10.738], [2.909, 10.116, 13.144], [9.841, 3.925, 7.169], [7.319, 4.167, 11.784], [9.857, 1.377, 11.746], [3.563, 5.336, 14.74], [1.359, 10.039, 5.689], [8.41, 9.022, 7.636], [3.289, 8.158, 5.869], [5.456, 6.79, 6.665], [9.696, 5.258, 10.832], [3.045, 9.826, 7.882], [9.927, 9.384, 7.207], [4.419, 6.459, 10.211], [8.284, 3.799, 7.631], [3.053, 2.479, 10.322], [1.915, 10.431, 14.376], [10.483, 0.13, 6.334], [0.779, 8.242, 12.099], [7.74, 1.018, 6.216], [6.879, 6.454, 7.36], [4.402, 2.863, 6.376], [0.426, 1.409, 7.204], [1.215, 3.863, 11.677], [3.821, 6.833, 6.648], [3.861, 0.31, 5.606], [6.095, 5.84, 15.267], [9.889, 1.636, 13.368], [8.003, 7.577, 7.031], [0.567, 2.962, 7.595], [3.082, 6.84, 8.126], [1.461, 2.67, 10.555], [7.867, 2.301, 7.203], [8.279, 9.181, 9.228], [9.19, 0.723, 5.463], [6.716, 6.516, 8.979], [3.444, 5.372, 6.022], [4.472, 10.071, 8.655], [1.948, 3.514, 7.021], [8.221, 10.319, 14.341], [4.318, 0.171, 10.162], [2.856, 9.693, 6.251], [1.005, 6.624, 12.121], [9.192, 2.669, 11.128], [3.321, 5.767, 9.275], [5.902, 8.326, 11.093], [8.578, 1.398, 14.343], [8.104, 3.951, 9.223], [0.556, 2.949, 9.214], [3.469, 4.04, 6.971], [0.878, 1.3, 11.218], [7.447, 10.14, 6.998], [2.209, 9.004, 12.167], [6.38, 3.095, 12.587], [4.38, 9.456, 13.472], [5.046, 5.419, 14.101], [4.949, 6.501, 12.946], [3.98, 4.497, 8.476], [5.157, 0.792, 7.83], [1.859, 5.516, 9.917], [8.957, 0.149, 11.294], [4.098, 1.477, 11.094], [7.414, 4.981, 6.935], [8.972, 9.117, 10.719], [0.054, 8.661, 10.697], [7.679, 6.223, 19.295], [9.273, 2.436, 19.819], [0.676, 1.2, 19.469], [9.558, 5.101, 19.151], [9.355, 7.682, 19.85], [7.214, 2.053, 13.596], [7.45, 4.716, 17.885], [0.622, 2.457, 17.83], [2.216, 5.09, 19.373], [9.598, 10.446, 19.302], [2.368, 9.407, 23.549], [5.898, 7.665, 19.404], [2.366, 2.723, 22.024], [4.009, 0.818, 19.41], [5.866, 7.972, 22.029], [9.716, 6.405, 16.195], [4.116, 6.568, 21.543], [5.877, 2.41, 19.971], [9.368, 9.403, 23.554], [7.616, 9.09, 21.737], [2.366, 1.347, 23.496], [8.368, 8.25, 11.915], [4.148, 2.208, 17.926], [4.118, 0.058, 23.121], [2.481, 6.225, 16.029], [9.086, 3.431, 17.889], [2.367, 6.597, 23.499], [0.617, 9.09, 21.734], [0.62, 6.569, 21.542], [6.642, 8.434, 13.925], [0.616, 3.84, 21.731], [5.867, 2.724, 22.024], [7.618, 0.056, 23.122], [2.364, 4.155, 23.55], [7.615, 6.57, 21.543], [2.391, 2.452, 19.919], [4.116, 1.319, 21.54], [7.617, 5.307, 23.122], [0.619, 1.318, 21.538], [9.367, 2.723, 22.023], [5.878, 5.186, 19.771], [5.868, 4.152, 23.553], [4.37, 9.893, 17.876], [4.116, 5.307, 23.125], [7.618, 1.319, 21.539], [7.635, 0.929, 19.445], [0.618, 5.306, 23.121], [9.367, 6.594, 23.497], [9.408, 8.888, 18.017], [4.117, 3.841, 21.736], [7.403, 2.205, 17.919], [9.367, 7.973, 22.028], [2.397, 7.55, 19.96], [4.12, 9.093, 21.732], [9.367, 1.343, 23.492], [0.802, 6.819, 15.092], [2.368, 7.973, 22.027], [4.065, 6.29, 19.38], [0.618, 0.058, 23.12], [4.214, 4.728, 17.928], [5.83, 3.621, 18.421], [9.653, 4.473, 16.226], [5.866, 9.401, 23.558], [5.872, 10.396, 19.739], [9.368, 4.153, 23.551], [2.183, 10.49, 19.262], [2.55, 3.528, 18.142], [2.673, 8.362, 15.65], [0.688, 6.406, 19.514], [5.868, 1.341, 23.491], [7.618, 3.841, 21.734], [5.864, 6.592, 23.499], [0.413, 7.16, 17.701], [9.005, 2.01, 15.744], [6.774, 7.412, 15.429], [5.738, 8.504, 16.431], [7.581, 9.828, 17.992], [5.387, 8.132, 12.717], [5.978, 9.159, 18.382], [1.036, 8.96, 15.061], [8.176, 7.237, 17.511], [0.56, 2.8, 15.335], [3.944, 8.617, 16.79], [10.356, 9.314, 16.342], [1.793, 4.406, 16.519], [8.525, 8.648, 13.623], [3.344, 1.034, 12.462], [10.474, 8.726, 13.474], [8.513, 7.371, 14.931], [5.981, 10.382, 14.835], [3.613, 7.098, 17.575]]}, "structure_after_r2SCAN": {"cell_angstrom": [10.5, 10.5, 29.0], "elements": "Si Si O O O Si O Si Si O O Si O O Si O O O O O O Si O O Si Si Si Si O O O Si O O O O Si O Si O O O O O Si O O O Si O O Si O Si O O Si O O O Si O Si O O O O O Si O Si O Hf O Hf O O O O O O O O O Hf Hf Hf Hf O O O O O O O Hf Hf Hf O O O O O Hf Hf O O O O Hf O Hf O O O Hf O Hf Hf O Hf O O Hf O O O O Hf Hf Hf O Hf O O O O O Hf O Hf O O O O O Al O O Al Al Al O Ca Al O O Al O O O Ca O", "tags": "1101001110111000010010110100001001100010000000110111110001011111001110111111111111212121212221121122212222212222121221221212122121211121211112221111111111111111111", "positions_angstrom": [[0.822, 5.275, 11.133], [5.614, 7.49, 9.784], [6.332, 1.3, 5.442], [5.192, 3.607, 13.216], [5.314, 8.679, 8.65], [4.929, 1.329, 6.296], [5.584, 1.936, 11.348], [8.574, 4.016, 10.736], [2.962, 9.986, 13.228], [9.841, 3.925, 7.169], [7.29, 4.047, 11.74], [9.834, 1.26, 11.655], [3.584, 4.964, 14.598], [1.359, 10.039, 5.689], [8.41, 9.022, 7.636], [3.289, 8.158, 5.869], [5.456, 6.79, 6.665], [9.707, 5.18, 10.878], [3.045, 9.826, 7.882], [9.927, 9.384, 7.207], [4.402, 6.453, 10.199], [8.284, 3.799, 7.631], [3.061, 2.383, 10.372], [1.912, 10.318, 14.458], [10.483, 0.13, 6.334], [0.807, 8.15, 12.087], [7.74, 1.018, 6.216], [6.879, 6.454, 7.36], [4.402, 2.863, 6.376], [0.426, 1.409, 7.204], [1.237, 3.783, 11.668], [3.821, 6.833, 6.648], [3.861, 0.31, 5.606], [6.236, 5.253, 14.929], [9.82, 1.351, 13.294], [8.003, 7.577, 7.031], [0.567, 2.962, 7.595], [3.082, 6.84, 8.126], [1.465, 2.604, 10.541], [7.867, 2.301, 7.203], [8.279, 9.181, 9.228], [9.19, 0.723, 5.463], [6.716, 6.516, 8.979], [3.444, 5.372, 6.022], [4.472, 10.071, 8.655], [1.948, 3.514, 7.021], [8.052, 9.994, 14.077], [4.212, 0.037, 10.171], [2.856, 9.693, 6.251], [1.089, 6.561, 12.054], [9.196, 2.595, 11.118], [3.31, 5.756, 9.267], [5.839, 8.277, 11.155], [8.432, 1.042, 14.146], [8.104, 3.951, 9.223], [0.556, 2.949, 9.214], [3.469, 4.04, 6.971], [0.867, 1.216, 11.169], [7.447, 10.14, 6.998], [2.213, 8.951, 12.22], [6.37, 2.877, 12.423], [4.351, 9.246, 13.679], [5.019, 5.082, 13.877], [4.859, 6.31, 12.876], [3.98, 4.497, 8.476], [5.157, 0.792, 7.83], [1.849, 5.44, 9.879], [8.909, 0.05, 11.241], [4.09, 1.338, 11.103], [7.414, 4.981, 6.935], [8.975, 9.019, 10.692], [0.075, 8.62, 10.709], [7.479, 5.366, 18.878], [8.973, 1.609, 19.356], [0.437, 0.355, 19.036], [9.312, 4.339, 18.768], [9.104, 6.895, 19.419], [7.227, 1.935, 13.482], [7.234, 3.868, 17.47], [0.45, 1.693, 17.478], [1.923, 4.315, 18.99], [9.292, 9.62, 18.99], [2.105, 8.551, 23.141], [5.589, 6.889, 19.093], [2.103, 1.866, 21.615], [3.765, 0.049, 19.003], [5.603, 7.115, 21.621], [9.543, 5.577, 15.737], [3.854, 5.712, 21.135], [5.63, 1.587, 19.567], [9.105, 8.547, 23.146], [7.353, 8.234, 21.328], [2.103, 0.49, 23.088], [8.358, 8.061, 11.806], [3.912, 1.472, 17.545], [3.856, -0.799, 22.712], [2.193, 5.539, 15.691], [8.818, 2.548, 17.394], [2.104, 5.741, 23.09], [0.354, 8.234, 21.325], [0.356, 5.713, 21.134], [6.596, 8.049, 14.007], [0.353, 2.984, 21.322], [5.604, 1.867, 21.615], [7.355, -0.8, 22.714], [2.101, 3.299, 23.142], [7.352, 5.714, 21.134], [2.144, 1.61, 19.53], [3.852, 0.463, 21.131], [7.354, 4.45, 22.714], [0.356, 0.462, 21.13], [9.104, 1.866, 21.615], [5.69, 4.389, 19.379], [5.605, 3.295, 23.144], [4.18, 9.265, 17.388], [3.853, 4.45, 22.716], [7.355, 0.462, 21.131], [7.347, 0.142, 19.042], [0.354, 4.45, 22.713], [9.104, 5.737, 23.088], [9.153, 8.146, 17.645], [3.854, 2.985, 21.327], [7.031, 1.338, 17.449], [9.104, 7.116, 21.619], [2.114, 6.764, 19.57], [3.857, 8.237, 21.324], [9.104, 0.486, 23.084], [0.573, 5.666, 14.597], [2.105, 7.117, 21.618], [3.824, 5.547, 18.985], [0.355, -0.799, 22.711], [3.979, 4.006, 17.608], [5.578, 2.85, 18.04], [9.509, 3.668, 15.879], [5.603, 8.544, 23.149], [5.612, 9.568, 19.359], [9.104, 3.297, 23.142], [1.962, 9.671, 18.858], [2.318, 2.772, 17.791], [2.296, 7.778, 15.337], [0.42, 5.637, 19.094], [5.605, 0.485, 23.082], [7.354, 2.985, 21.325], [5.601, 5.736, 23.09], [0.148, 6.409, 17.226], [8.864, 1.33, 15.656], [6.806, 6.815, 15.384], [5.477, 7.641, 16.285], [7.292, 9.068, 17.52], [5.332, 7.951, 12.778], [5.695, 8.338, 18.023], [0.943, 8.871, 14.99], [7.855, 6.483, 17.077], [0.6, 2.02, 15.081], [3.679, 7.916, 16.401], [10.298, 9.013, 16.294], [1.743, 3.618, 16.111], [8.401, 8.309, 13.526], [3.409, 0.878, 12.516], [10.464, 8.513, 13.479], [8.534, 6.96, 14.704], [6.047, 9.831, 15.344], [3.286, 6.447, 17.254]]}, "run_times": ["melt and quench of 2 cells with the learned potential PET-MAD, 64 runs (163 atoms): 1,989 to 5,285 s each on 4 vCPUs (AMD EPYC, Intel Xeon).", "r²SCAN relaxation, 127 runs (163 atoms): 100 to 832 s each on 16 vCPUs (AMD EPYC, Intel Xeon).", "HSE06 single point, 4 runs (163 atoms): 403 to 799 s each on 16 vCPUs (AMD EPYC, Intel Xeon)."]}